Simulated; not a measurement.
{"formula": "C14H14IMnO6", "space_group": "P2_1", "property": "magnetic ground state among collinear orders", "method": {"name": "r²SCAN+rVV10", "program": "dft", "known_error": "On insulators without a U in our tests, it told rightly whether a magnet has a net moment or is an antiferromagnet in 124 of 135, missed measured ordered moments by 0.4 μB on average, and gave an order to 9 of 22 that really have none. Its competing phases and elements may have used any of our builds. Put on one zero, their energies agreed within 0.13 meV per atom in nine of ten, but about one magnetic run in fifty ended in another state."}, "notes": ["The values leave out spin–orbit coupling.", "In a crystal of molecules, the gap in r²SCAN+rVV10 was typically 35 to 45% narrower than by G₀W₀ in our tests."], "structure": {"cell": {"a": 11.054, "b": 6.442, "c": 11.508, "beta": 109.58}, "sites": [["Mn", "2a", 0.1985, -0.0021, 0.3966], ["H", "2a", 0.1505, 0.3796, 0.9042], ["H", "2a", 0.1604, 0.2709, 0.765], ["H", "2a", 0.1661, 0.5599, 0.3387], ["H", "2a", 0.2278, 0.1365, 0.9076], ["H", "2a", 0.2569, 0.5782, 0.7365], ["H", "2a", 0.2695, 0.6898, 0.8815], ["H", "2a", 0.3154, 0.149, 0.1402], ["H", "2a", 0.3546, 0.6739, 0.5485], ["H", "2a", 0.3503, 0.9048, 0.7073], ["H", "2a", 0.3712, 0.492, 0.1342], ["H", "2a", 0.4078, 1.0036, 0.8592], ["H", "2a", 0.4618, 0.6168, 0.2742], ["H", "2a", 0.4757, 1.002, 0.4959], ["H", "2a", 0.4895, 0.1747, 0.0595], ["C", "2a", 0.0858, 0.9157, 0.4662], ["C", "2a", 0.0847, 0.1587, 0.2901], ["C", "2a", 0.2112, 0.2893, 0.8645], ["C", "2a", 0.2325, 0.6868, 0.3492], ["C", "2a", 0.2368, 0.823, 0.2543], ["C", "2a", 0.2502, 0.2002, 0.5061], ["C", "2a", 0.3171, 0.586, 0.8343], ["C", "2a", 0.3318, 0.7475, 0.4595], ["C", "2a", 0.3367, 0.9727, 0.3045], ["C", "2a", 0.3845, 0.1292, 0.2345], ["C", "2a", 0.3957, 0.9211, 0.4314], ["C", "2a", 0.4302, 0.8981, 0.7949], ["C", "2a", 0.4456, 0.6769, 0.8442], ["C", "2a", 0.4472, 0.4706, 0.2238], ["O", "2a", 0.0117, 0.2638, 0.2189], ["O", "2a", 0.0144, 0.8631, 0.5139], ["O", "2a", 0.2861, 0.3275, 0.5799], ["O", "2a", 0.3319, 0.3855, 0.8871], ["O", "2a", 0.4037, 0.3226, 0.2948], ["O", "2a", 0.4995, 0.5481, 0.7718], ["I", "2a", 0.1256, 0.7923, 0.0696]], "relaxed_in": "r²SCAN+rVV10", "starting_structure": "a measured one from the Crystallography Open Database"}, "values": {"magnetic_order": "none", "kind_of_order_is_decided_in_this_method": true, "net_moment_μB_per_formula_unit": 0.0}, "ground_state": {"method": "r²SCAN+rVV10", "program": "dft", "energy_above_hull_meV_per_atom": 298}, "notes_on_the_results": {"notes": ["No moments survive from a start with parallel spins."]}}